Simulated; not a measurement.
{"material": "Au(001) on Y₂O₃(110) (bixbyite structure)", "family": "metal films on oxides and halides", "design": {"metal": "Au(001)", "substrate": "Y2O3(110)"}, "interface": "Au(001) on Y₂O₃(110) (bixbyite structure)", "metal_structure": "fcc", "model": "A clean film on a clean face, at 0 K. It is strained to a common cell with at least six of its atoms to a layer, and never to a smaller one or a multiple of that, even where the two lattices match, so it usually meets the face at many different sites. The work of adhesion is the work to part them, or twice the metal's surface energy if that is less. The contact angle follows from it by the Young–Dupré equation.", "method": "r²SCAN+rVV10 with PAW at 450 eV, in the DFT code. The learned potential PET-MAD searched for the face's reconstruction and the film's placing, and DFT relaxed the lowest that it found, with the ceramic's lower half held and the film's outer layers rigid. There is no dipole correction. Each material's crystal and surface energy, and an insulator's band edges, were calculated once beforehand, and aren't among this design's timed runs.", "check_against_measurements": {"summary": "The work of adhesion was compared with published wetting, mostly read at second hand (Harding 1970, Ogino 1973, Li 1992, Gladkikh 2015, and others). Nearly all is of liquid drops, whose works were divided by 0.78, the median ratio of the liquids' measured tensions to the calculated surface energies. On 46 pairs, changes were 0.73 J/m² off, against 0.84 for predicting none, but changes of substrate alone were no better than predicting none, and Fe, Co and Ni on silica came out about 1 J/m² too low. So the least change is supported only for a change of metal. A single contact angle, fitted to all pairs, does better, at 0.60. Pairs that reacted in the laboratory were left out, though some are allowed here, such as Ti on MgO. The angle was not scored, and the height and the barrier are unchecked. Three pairs that were found later, on Y₂O₃ and BaTiO₃, were missed by 0.4 to 0.6 J/m², and leave those figures nearly as they are. Only 16 of the listed crystals were compared, so the rest are unchecked, as are films of Sb, Bi and compounds.", "properties": {"work of adhesion": {"bar": "missed, with an error in a change of 0.73 J/m² where at most 0.45 was allowed, and 73% of signs right where 80% were needed", "least_change_taken_as_resolved": "0.8 J/m²"}}, "failed": {"a work of adhesion's change between two substrates": "an error in a change of 0.68 J/m², against a bar of 0.45 and 0.60 for predicting no change"}}, "work_of_adhesion_J_per_m2": 1.05, "work_to_part_J_per_m2": 1.05, "work_to_part_before_sides_relax_J_per_m2": 1.15, "work_to_part_by_PET_MAD_J_per_m2": 0.7, "given_back_as_sides_relax_J_per_m2": {"film": 0.03, "ceramic": 0.06}, "contact_angle_degrees": 104, "metal_surface_energy_J_per_m2": 1.39, "ceramic_surface_energy_mean_of_both_faces_J_per_m2": 1.51, "first_layer_above_highest_ceramic_atom_angstrom": 2.33, "first_layer_to_nearest_ceramic_atom": {"Au–O": {"least_angstrom": 2.23, "mean_angstrom": 2.97, "film_atoms": 9, "film_atoms_near_the_least": 2, "near_means_within_angstrom": 0.35}, "Au–Y": {"least_angstrom": 3.04, "mean_angstrom": 3.2, "film_atoms": 9, "film_atoms_near_the_least": 8, "near_means_within_angstrom": 0.35}}, "in_the_top_angstrom_of_a_cell_of_the_bare_face": "6 O and 4 Y", "area_angstrom2": 79.2, "film_principal_strains": [0.0537, -0.0065], "angle_as_laid_between_film_shortest_in_plane_bond_and_face_shortest_repeat_degrees": 0.0, "k_mesh": [3, 3, 1], "electron_barrier_with_HSE06_edges_eV": 3.31, "ceramic_HSE06_gap_on_its_mesh_eV": 5.69, "barrier_range_over_the_middle_atoms_eV": 0.25, "barrier_definition": "The bulk's HSE06 conduction edge, lined up on the electrostatic potential at the slab's middle atoms, less the slab's r²SCAN+rVV10 Fermi level. The range is the span of those atoms' line-ups. That span is between single sites of a thin, relaxed slab, and isn't the mean's error. In 173 test designs the innermost atoms alone moved the mean by at most about 0.25 eV.", "bulk_HSE06_and_r2SCAN_edges_seconds_on_16_CPUs": 275, "structure_relaxed_by_PET_MAD": {"cell_angstrom": [[-3.055, 8.641, 0.0], [-9.165, 0.0, 0.0], [0.0, 0.0, 33.007]], "elements": ["O", "Y", "O", "O", "Y", "Y", "O", "O", "Y", "O", "Y", "O", "O", "O", "Y", "Y", "O", "O", "O", "Y", "O", "Y", "O", "O", "Y", "Y", "O", "O", "Y", "O", "Y", "O", "O", "O", "Y", "Y", "O", "O", "O", "Y", "O", "Y", "O", "O", "Y", "Y", "O", "O", "Y", "O", "Y", "O", "O", "O", "Y", "Y", "O", "O", "O", "Y", "O", "Y", "O", "O", "Y", "Y", "O", "O", "Y", "O", "Y", "O", "O", "O", "Y", "Y", "O", "O", "O", "Y", "Au", "Au", "Au", "Au", "Au", "Au", "Au", "Au", "Au", "Au", "Au", "Au", "Au", "Au", "Au", "Au", "Au", "Au", "Au", "Au", "Au", "Au", "Au", "Au", "Au", "Au", "Au", "Au", "Au", "Au", "Au", "Au", "Au", "Au", "Au", "Au"], "positions_angstrom": [[-3.92, 4.39, 5.5], [-7.374, 8.434, 5.7], [-6.876, 6.312, 5.565], [-9.703, 2.736, 5.732], [-4.6, 6.423, 5.876], [-7.662, 2.129, 5.909], [-5.504, 1.663, 5.784], [-2.401, 6.682, 6.081], [-1.822, 4.477, 6.059], [-5.33, 8.624, 6.123], [-4.784, 3.307, 7.224], [-8.303, 0.817, 7.447], [-8.297, 7.821, 7.514], [-7.094, 3.423, 7.501], [-7.466, 5.655, 7.609], [-1.335, 1.385, 7.526], [-9.658, 5.267, 7.75], [-5.146, 5.54, 7.792], [-2.595, 3.245, 7.749], [-10.524, 7.386, 7.859], [-2.322, 0.101, 9.156], [-7.428, 2.013, 9.287], [-5.114, 2.201, 9.238], [-2.597, 6.333, 9.424], [-4.58, 0.002, 9.524], [-1.542, 4.313, 9.504], [-9.64, 2.306, 9.548], [-7.107, 6.431, 9.734], [-4.792, 6.62, 9.734], [-9.907, 8.563, 9.817], [-1.72, 1.218, 11.097], [-9.642, 5.394, 11.198], [-7.105, 3.055, 11.22], [-2.582, 3.374, 11.29], [-10.891, 7.281, 11.364], [-4.781, 2.96, 11.364], [-5.115, 5.175, 11.445], [-3.914, 0.801, 11.519], [-3.914, 7.835, 11.528], [-7.44, 5.26, 11.606], [-6.97, 0.01, 12.923], [-10.499, 4.179, 13.014], [-0.725, 1.925, 13.005], [-6.834, 6.789, 13.158], [-7.634, 2.159, 13.269], [-4.58, 6.476, 13.251], [-2.324, 6.164, 13.323], [-5.375, 2.396, 13.478], [-4.769, 0.13, 13.503], [-8.318, 4.314, 13.576], [-10.878, 7.7, 14.888], [-5.256, 5.107, 14.953], [-2.202, 3.523, 14.984], [-4.05, 7.783, 15.035], [-1.323, 1.353, 15.12], [-7.454, 5.676, 15.133], [-3.524, 0.942, 15.185], [-8.144, 1.282, 15.3], [-8.677, 7.553, 15.262], [-4.384, 3.081, 15.355], [-8.458, 4.434, 16.756], [-4.408, 6.329, 16.767], [-11.246, 6.476, 16.725], [-5.61, 2.035, 16.958], [-1.541, 4.292, 17.044], [-7.609, 8.614, 17.073], [-6.594, 6.588, 17.078], [-0.982, 2.108, 17.225], [-7.81, 2.284, 17.322], [-3.794, 4.216, 17.378], [-7.908, 5.568, 18.616], [-3.454, 1.166, 18.622], [-4.061, 7.416, 18.63], [-8.803, 7.588, 18.538], [-4.72, 2.916, 18.814], [-10.921, 7.274, 18.791], [-8.243, 0.804, 18.817], [-10.104, 5.114, 19.061], [-6.801, 3.644, 19.032], [-1.308, 0.837, 18.997], [-6.756, 3.619, 21.281], [-7.662, 6.562, 21.523], [-10.378, 5.414, 21.29], [-13.128, 4.567, 21.414], [-8.722, 9.329, 21.464], [-11.456, 8.496, 21.566], [-14.117, 7.351, 21.44], [-9.466, 2.602, 21.486], [-15.236, 10.41, 21.468], [-4.872, 2.69, 23.414], [-5.829, 5.483, 23.427], [-8.54, 4.57, 23.409], [-11.273, 3.653, 23.45], [-6.84, 8.446, 23.455], [-9.584, 7.406, 23.427], [-12.23, 6.454, 23.394], [-10.576, 10.411, 23.438], [-13.342, 9.362, 23.472], [-6.683, 3.622, 25.457], [-7.701, 6.503, 25.457], [-10.417, 5.543, 25.457], [-13.132, 4.582, 25.457], [-8.72, 9.383, 25.457], [-11.435, 8.423, 25.457], [-14.151, 7.463, 25.457], [-9.398, 2.662, 25.457], [-15.169, 10.343, 25.457], [-4.816, 2.662, 27.507], [-5.834, 5.542, 27.507], [-8.55, 4.582, 27.507], [-11.265, 3.622, 27.507], [-6.852, 8.423, 27.507], [-9.568, 7.463, 27.507], [-12.284, 6.503, 27.507], [-10.586, 10.343, 27.507], [-13.302, 9.383, 27.507]]}, "structure_relaxed_by_DFT": {"cell_angstrom": [[-3.055, 8.641, 0.0], [-9.165, 0.0, 0.0], [0.0, 0.0, 33.007]], "elements": ["O", "Y", "O", "O", "Y", "Y", "O", "O", "Y", "O", "Y", "O", "O", "O", "Y", "Y", "O", "O", "O", "Y", "O", "Y", "O", "O", "Y", "Y", "O", "O", "Y", "O", "Y", "O", "O", "O", "Y", "Y", "O", "O", "O", "Y", "O", "Y", "O", "O", "Y", "Y", "O", "O", "Y", "O", "Y", "O", "O", "O", "Y", "Y", "O", "O", "O", "Y", "O", "Y", "O", "O", "Y", "Y", "O", "O", "Y", "O", "Y", "O", "O", "O", "Y", "Y", "O", "O", "O", "Y", "Au", "Au", "Au", "Au", "Au", "Au", "Au", "Au", "Au", "Au", "Au", "Au", "Au", "Au", "Au", "Au", "Au", "Au", "Au", "Au", "Au", "Au", "Au", "Au", "Au", "Au", "Au", "Au", "Au", "Au", "Au", "Au", "Au", "Au", "Au", "Au"], "positions_angstrom": [[-3.92, 4.39, 5.5], [-7.374, 8.434, 5.7], [-6.876, 6.312, 5.565], [-9.703, 2.736, 5.732], [-4.6, 6.423, 5.876], [-7.662, 2.129, 5.909], [-5.504, 1.663, 5.784], [-2.401, 6.682, 6.081], [-1.822, 4.477, 6.059], [-5.33, 8.624, 6.123], [-4.784, 3.307, 7.224], [-8.303, 0.817, 7.447], [-8.297, 7.821, 7.514], [-7.094, 3.423, 7.501], [-7.466, 5.655, 7.609], [-1.335, 1.385, 7.526], [-9.658, 5.267, 7.75], [-5.146, 5.54, 7.792], [-2.595, 3.245, 7.749], [-10.524, 7.386, 7.859], [-2.322, 0.101, 9.156], [-7.428, 2.013, 9.287], [-5.114, 2.201, 9.238], [-2.597, 6.333, 9.424], [-4.58, 0.002, 9.524], [-1.542, 4.313, 9.504], [-9.64, 2.306, 9.548], [-7.107, 6.431, 9.734], [-4.792, 6.62, 9.734], [-9.907, 8.563, 9.817], [-1.72, 1.218, 11.097], [-9.642, 5.394, 11.198], [-7.105, 3.055, 11.22], [-2.582, 3.374, 11.29], [-10.891, 7.281, 11.364], [-4.781, 2.96, 11.364], [-5.115, 5.175, 11.445], [-3.914, 0.801, 11.519], [-3.914, 7.835, 11.528], [-7.44, 5.26, 11.606], [-6.971, 0.011, 12.923], [-10.497, 4.181, 12.994], [-0.721, 1.927, 13.002], [-6.834, 6.794, 13.16], [-7.636, 2.161, 13.252], [-4.577, 6.48, 13.233], [-2.324, 6.162, 13.322], [-5.379, 2.392, 13.477], [-4.773, 0.136, 13.489], [-8.313, 4.314, 13.574], [-10.878, 7.708, 14.865], [-5.25, 5.112, 14.947], [-2.198, 3.525, 14.97], [-4.047, 7.788, 15.031], [-1.318, 1.357, 15.097], [-7.445, 5.687, 15.106], [-3.519, 0.946, 15.178], [-8.146, 1.283, 15.295], [-8.68, 7.563, 15.262], [-4.377, 3.083, 15.331], [-8.454, 4.441, 16.732], [-4.405, 6.327, 16.735], [-11.242, 6.476, 16.699], [-5.61, 2.037, 16.933], [-1.54, 4.296, 17.002], [-7.607, 8.618, 17.038], [-6.582, 6.6, 17.052], [-0.974, 2.12, 17.204], [-7.814, 2.297, 17.293], [-3.784, 4.22, 17.352], [-7.887, 5.577, 18.565], [-3.447, 1.177, 18.606], [-4.063, 7.413, 18.626], [-8.785, 7.598, 18.532], [-4.723, 2.919, 18.76], [-10.902, 7.274, 18.732], [-8.238, 0.809, 18.806], [-10.097, 5.139, 19.02], [-6.8, 3.652, 18.993], [-1.302, 0.842, 18.949], [-6.777, 3.576, 21.233], [-7.656, 6.549, 21.441], [-10.373, 5.33, 21.229], [-13.143, 4.542, 21.328], [-8.736, 9.345, 21.364], [-11.466, 8.5, 21.463], [-14.109, 7.308, 21.306], [-9.487, 2.584, 21.39], [-15.252, 10.408, 21.387], [-4.876, 2.684, 23.302], [-5.824, 5.5, 23.321], [-8.536, 4.566, 23.296], [-11.274, 3.647, 23.357], [-6.855, 8.434, 23.329], [-9.596, 7.406, 23.293], [-12.236, 6.452, 23.262], [-10.59, 10.394, 23.336], [-13.362, 9.345, 23.334], [-6.69, 3.621, 25.292], [-7.709, 6.502, 25.292], [-10.424, 5.542, 25.292], [-13.14, 4.582, 25.292], [-8.727, 9.382, 25.292], [-11.443, 8.422, 25.292], [-14.158, 7.462, 25.292], [-9.406, 2.661, 25.292], [-15.177, 10.342, 25.292], [-4.823, 2.661, 27.342], [-5.842, 5.542, 27.342], [-8.557, 4.582, 27.342], [-11.273, 3.621, 27.342], [-6.86, 8.422, 27.342], [-9.576, 7.462, 27.342], [-12.291, 6.502, 27.342], [-10.594, 10.342, 27.342], [-13.31, 9.382, 27.342]]}, "run_times": ["search of a film's placings with PET-MAD (116 atoms): 102 s on 16 vCPUs (AMD EPYC).", "r²SCAN+rVV10 relaxation of a slab, 5 runs (36 to 116 atoms): 60 to 517 s each on 16 vCPUs (AMD EPYC).", "r²SCAN+rVV10 levels of a slab (116 atoms): 111 s on 16 vCPUs (AMD EPYC)."]}